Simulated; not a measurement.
{"material": "GaN with Sc on 8.33% of the cation sites, as a (0001) film at -3% biaxial strain", "wanted": "its permittivity, stiffness and piezoelectric constants", "series": ["GaN with 4 Sc on cation sites, in a cell of 48 formula units, as a film: the strain changes", "GaN with 4 X on cation sites, in a cell of 48 formula units, as a film at -3% strain: the element X changes", "GaN with n Sc on cation sites, in a cell of 48 formula units, as a film at -3% strain: the number n changes"], "method": "Plane-wave PAW DFT in our DFT code, at 0 K, in a neutral periodic cell of 48 formula units, Ga44Sc4N48, with a smooth cutoff centred at 570 eV (510 in HSE06). Structures were searched with the learned potential PET-MAD, and relaxed on the forces of r²SCAN+rVV10. The cations are in one fixed quasi-random arrangement. The film is a bulk cell with no surfaces, whose plane is held at this strain from the same composition's stress-free wurtzite phase (positive is tensile). Its height is free. Values in r²SCAN, PBEsol and LDA are each relaxed again in that functional, on its own lattice. Gaps are between the last filled and the first empty level on four k-points that include Γ, after a search for lower electronic states, and HSE06's are on the r²SCAN+rVV10 structures. Optical permittivities and Born charges are by perturbation theory, on k-points that our DFT code refines. The ions' harmonic response, the stiffness and the Berry phases are by finite differences on a shifted 2×2×2 k-mesh.", "definitions": "Permittivities are relative and at fixed strain, stiffnesses are at fixed field, and piezoelectric constants are the proper ones. All are those of one domain, with no part from moving walls, hopping defects or a change of phase. Axis 3 is c, from a cation to the anion that it bonds along c, and the tensors are averaged about it. d33f = e33/C33 and e31f = e31 − e33·C13/C33 are a clamped film's, kt² = e33²/(e33² + ε₀·ε33·C33), and the sound speed is the longitudinal one at open circuit. Stiffnesses are the slopes of the stress in the strained state, and C13 is that of σ3. The effective polar frequency is that at which one vibration with all the Born charges' strength would give the ions' part of the permittivity. The shifts are means along axis 3, for a field or a strain along it, and linearity is tested only there. Coordinations are Hoppe's effective ones.", "known_errors": ["Mean errors of r²SCAN+rVV10 against measurements at room temperature, with marks that were set beforehand: undoped wurtzites' stiffness, 5% on 15 values (mark 10%); undoped wurtzites' piezoelectric constants, 17% on 6 values (mark 20%); undoped wurtzites' static permittivity, 8% on 5 values (mark 15%); d33 in wurtzite alloys other than AlScN, 57% on 4 values (mark 30%), which misses; their gain in d33, 37% on 6 changes with doping (mark 50%); wurtzites' optical permittivity, 12% on 11 values (mark 10%) and 37% on 5 changes with doping (mark 50%), which misses.", "For GaN alone, the sizes were off by these amounts: static permittivity +0 to +1% (2 values); stiffness −2 to +5% (5 values); optical permittivity +1% (1 value).", "Most alloys' measured values are films' or resonators', and laboratories differ by up to about half, so that error may not all be the method's. Strained films, GaN's piezoelectric constants and hosts other than AlN, GaN and ZnO weren't checked against measurements.", "Against denser k-meshes, in three alloys, the semilocal permittivities, stiffnesses and e33 moved by 0.2% at most, and the shears' e by under 2%.", "In 8 polar cells VASP, along our DFT code's patterns of shifts, differed on average by 12.6% in the ions' part of ε33, 1.2% in e33 and 0.3% in C33.", "In 12 nitride alloys, the standard deviation between two or three quasi-random arrangements was 0 to 8% in e33, 1 to 12% in d33f and 0 to 5% in ε33."], "phases": {"wurtzite": {"static_permittivity_33": {"r²SCAN+rVV10": 10.54, "r²SCAN": 10.64, "PBEsol": 11.15, "LDA": 10.72}, "static_permittivity_11": {"r²SCAN+rVV10": 9.23, "r²SCAN": 9.27, "PBEsol": 9.78, "LDA": 9.46}, "optical_permittivity_33": {"r²SCAN+rVV10": 5.69, "r²SCAN": 5.68, "PBEsol": 6.16, "LDA": 6.01}, "optical_permittivity_11": {"r²SCAN+rVV10": 5.33, "r²SCAN": 5.31, "PBEsol": 5.77, "LDA": 5.62}, "e33_C_per_m2": {"r²SCAN+rVV10": 0.51, "r²SCAN": 0.45, "PBEsol": 0.47, "LDA": 0.53}, "e31_C_per_m2": {"r²SCAN+rVV10": -0.7, "r²SCAN": -0.67, "PBEsol": -0.68, "LDA": -0.71}, "e15_C_per_m2": {"r²SCAN+rVV10": -0.48, "r²SCAN": -0.45, "PBEsol": -0.46, "LDA": -0.49}, "d33f_pm_per_V": {"r²SCAN+rVV10": 1.2, "r²SCAN": 1.07, "PBEsol": 1.16, "LDA": 1.24}, "e31f_C_per_m2": {"r²SCAN+rVV10": -0.84, "r²SCAN": -0.8, "PBEsol": -0.82, "LDA": -0.87}, "thickness_coupling_kt2_percent": {"r²SCAN+rVV10": 0.6, "r²SCAN": 0.5, "PBEsol": 0.5, "LDA": 0.7}, "C33_GPa": {"r²SCAN+rVV10": 424, "r²SCAN": 419, "PBEsol": 402, "LDA": 429}, "C11_GPa": {"r²SCAN+rVV10": 382, "r²SCAN": 380, "PBEsol": 361, "LDA": 382}, "C12_GPa": {"r²SCAN+rVV10": 178, "r²SCAN": 174, "PBEsol": 168, "LDA": 181}, "C13_GPa": {"r²SCAN+rVV10": 123, "r²SCAN": 119, "PBEsol": 117, "LDA": 128}, "C44_GPa": {"r²SCAN+rVV10": 80, "r²SCAN": 81, "PBEsol": 76, "LDA": 79}, "sound_speed_along_c_km_per_s": {"r²SCAN+rVV10": 8.35, "r²SCAN": 8.31, "PBEsol": 8.14, "LDA": 8.3}, "gap_eV": {"r²SCAN+rVV10": 2.64, "r²SCAN": 2.65, "PBEsol": 2.16, "LDA": 2.39, "HSE06": 3.54}, "lattice_constants_A": {"r²SCAN+rVV10": [3.109, 5.283], "r²SCAN": [3.116, 5.292], "PBEsol": [3.114, 5.293], "LDA": [3.085, 5.248]}, "what_explains_them_in_r²SCAN+rVV10": {"c_over_a": 1.699, "mean_u": 0.3694, "least_and_most_buckling_of_a_column_A": [0.63, 0.72], "volume_per_cation_site_A3": 22.12, "density_g_per_cm3": 6.132, "by_element": {"Ga": {"coordination": 4.0, "bond_A": 1.921, "bader_charge_e": 1.67, "born_charge_11_33_e": [2.61, 2.77], "shift_against_N_pm_per_MV_per_cm": 0.21, "shift_against_N_pm_per_percent_of_strain": 0.64}, "Sc": {"coordination": 4.0, "bond_A": 2.035, "bader_charge_e": 1.88, "born_charge_11_33_e": [3.05, 3.13], "shift_against_N_pm_per_MV_per_cm": 0.22, "shift_against_N_pm_per_percent_of_strain": 1.94}, "N": {"coordination": 4.0, "bond_A": 1.928, "bader_charge_e": -1.69, "born_charge_11_33_e": [-2.64, -2.8]}}, "mean_stress_in_the_plane_GPa": -13.6, "effective_polar_frequency_11_33_per_cm": [588, 559], "ions'_part_of_the_permittivity_33": {"linear": 4.85, "between fields of ±1 MV/cm": 4.85}, "with_the_ions_clamped": {"e33_C_per_m2": -1.0, "C33_GPa": 489}, "ions'_part_of_e33_C_per_m2": {"linear": 1.51, "between strains of ±0.5%": 1.51}}}}, "changes": {"from": "GaN with Sc on 8.33% of the cation sites, as a (0001) film at 0% biaxial strain", "the wurtzite phase's static permittivity along c": {"r²SCAN+rVV10": -0.56, "r²SCAN": -0.55, "PBEsol": -0.6, "LDA": -0.57, "methods_agree_on_the_sign": "yes"}, "the wurtzite phase's e33, in C/m²": {"r²SCAN+rVV10": -0.48, "r²SCAN": -0.47, "PBEsol": -0.48, "LDA": -0.49, "methods_agree_on_the_sign": "yes"}, "the wurtzite phase's d33 with its plane clamped, in pm/V": {"r²SCAN+rVV10": -1.6, "r²SCAN": -1.57, "PBEsol": -1.67, "LDA": -1.61, "methods_agree_on_the_sign": "yes"}, "the wurtzite phase's thickness coupling kt², in %": {"r²SCAN+rVV10": -2.1, "r²SCAN": -1.9, "PBEsol": -2.0, "LDA": -2.1, "methods_agree_on_the_sign": "yes"}, "the wurtzite phase's C33, in GPa": {"r²SCAN+rVV10": 71, "r²SCAN": 69, "PBEsol": 67, "LDA": 72, "methods_agree_on_the_sign": "yes"}}, "r²SCAN+rVV10_structure_of_the_wurtzite_phase": {"cell_A": [[9.328, 0.0, 0.0], [0.0, 10.771, 0.0], [0.0, 0.0, 10.566]], "fractional_positions": {"Ga": "0.9992 0.0011 0.0002; 0.1656 0.2501 0.9995; 0.0008 0.1670 0.2502; 0.1635 0.4162 0.2479; 0.9977 0.9998 0.4997; 0.1638 0.2508 0.4995; 0.0000 0.1668 0.7494; 0.1647 0.4168 0.7527; 0.9988 0.5004 0.9998; 0.1652 0.7497 0.0004; 0.0008 0.6668 0.2498; 0.1642 0.9161 0.2472; 0.9972 0.4993 0.5002; 0.1634 0.7513 0.4992; 0.0006 0.6658 0.7496; 0.1641 0.9160 0.7536; 0.3327 0.0000 0.0000; 0.5004 0.2482 0.0032; 0.3312 0.1684 0.2478; 0.5019 0.4134 0.2475; 0.5029 0.2478 0.4962; 0.3321 0.1649 0.7521; 0.3317 0.5010 0.0043; 0.4987 0.7508 0.9971; 0.3315 0.6705 0.2480; 0.5002 0.9183 0.2466; 0.5018 0.7519 0.5030; 0.3308 0.6691 0.7521; 0.5009 0.9170 0.7532; 0.6677 0.0005 0.9997; 0.8334 0.2497 0.9995; 0.6682 0.1656 0.2498; 0.8349 0.4139 0.2500; 0.6701 0.9988 0.4993; 0.8335 0.2494 0.4996; 0.6677 0.1636 0.7487; 0.8359 0.4159 0.7501; 0.6683 0.4992 0.0009; 0.8352 0.7514 0.9973; 0.8356 0.9186 0.2493; 0.6713 0.4989 0.5014; 0.8348 0.7505 0.5033; 0.6687 0.6682 0.7495; 0.8347 0.9174 0.7502", "Sc": "0.3334 0.0001 0.5004; 0.5010 0.4140 0.7540; 0.3324 0.5012 0.4957; 0.6667 0.6681 0.2514", "N": "0.0002 0.0023 0.1836; 0.1653 0.2507 0.1827; 0.9992 0.1655 0.4347; 0.1559 0.4133 0.4298; 0.0004 0.0008 0.6844; 0.1670 0.2504 0.6850; 0.9998 0.1669 0.9336; 0.1659 0.4170 0.9370; 0.9984 0.5008 0.1836; 0.1648 0.7497 0.1834; 0.9986 0.6652 0.4349; 0.1573 0.9143 0.4297; 0.0004 0.4994 0.6847; 0.1652 0.7514 0.6843; 0.0003 0.6660 0.9333; 0.1651 0.9164 0.9373; 0.3316 0.0011 0.1853; 0.5005 0.2466 0.1858; 0.3317 0.1755 0.4298; 0.5109 0.4129 0.4312; 0.3316 0.9977 0.6957; 0.4996 0.2394 0.6792; 0.3331 0.1675 0.9364; 0.4987 0.4163 0.9481; 0.3328 0.5007 0.1898; 0.4923 0.7546 0.1784; 0.3335 0.6784 0.4307; 0.5097 0.9140 0.4296; 0.3265 0.5039 0.6895; 0.4993 0.7506 0.6877; 0.3317 0.6669 0.9359; 0.5008 0.9180 0.9362; 0.6682 0.0001 0.1834; 0.8344 0.2484 0.1840; 0.6694 0.1642 0.4337; 0.8341 0.4150 0.4341; 0.6677 0.9975 0.6841; 0.8331 0.2494 0.6842; 0.6666 0.1669 0.9337; 0.8337 0.4158 0.9340; 0.6690 0.4927 0.1825; 0.8418 0.7550 0.1799; 0.6677 0.6663 0.4464; 0.8342 0.9152 0.4341; 0.6751 0.5030 0.6837; 0.8357 0.7515 0.6869; 0.6671 0.6666 0.9352; 0.8336 0.9180 0.9337"}}, "run_times": ["one phase's search with PET-MAD, and its r²SCAN+rVV10 relaxations in our DFT code (96 atoms): 119 s on 4 vCPUs (AMD EPYC).", "one phase's search with PET-MAD, and its r²SCAN+rVV10 relaxations in our DFT code (96 atoms): 130 s on 8 vCPUs (AMD EPYC).", "one phase's r²SCAN+rVV10 relaxations in our DFT code as a clamped film, with starts and steps from PET-MAD (96 atoms): 109 s on 8 vCPUs (AMD EPYC).", "r²SCAN+rVV10 relaxations and responses to fields and strains, for 1 phase, in our DFT code (96 atoms): 104 s on one H200.", "the phases relaxed again in r²SCAN, in our DFT code, with steps from PET-MAD (96 atoms): 103 s on 8 vCPUs (AMD EPYC).", "r²SCAN relaxations and responses to fields and strains, for 1 phase, in our DFT code (96 atoms): 81 s on one H200.", "the phases relaxed again in PBEsol, in our DFT code, with steps from PET-MAD (96 atoms): 89 s on 8 vCPUs (AMD EPYC).", "PBEsol relaxations and responses to fields and strains, for 1 phase, in our DFT code (96 atoms): 53 s on one H200.", "the phases relaxed again in LDA, in our DFT code, with steps from PET-MAD (96 atoms): 79 s on 8 vCPUs (AMD EPYC).", "LDA relaxations and responses to fields and strains, for 1 phase, in our DFT code (96 atoms): 51 s on one H200.", "HSE06 single points in our DFT code, with a search for lower electronic states (96 atoms): 13 s on one H200."]}